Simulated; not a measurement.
{"formula": "Ba2EuRuO6", "space_group": "C2/m", "property": "relaxed structure and formation energy", "method": {"name": "r²SCAN", "program": "dft", "known_error": "On oxides and halides in our tests, it missed measured formation enthalpies by 0.07 eV per atom and volumes by 1% on average. Its competing phases and elements may have used any of our builds. Put on one zero, their energies agreed within 0.13 meV per atom in nine of ten, but about one magnetic run in fifty ended in another state."}, "notes": ["A learned potential took the relaxation's first steps, and DFT finished it. No distortion of lower symmetry was looked for, except any that an order of spins or orbitals brings, so the crystal may be unstable against one.", "The hull is built from a list of measured and predicted phases of these elements, in the same method. Most of those were relaxed by a learned potential and then loosely by DFT, which in a few left the potential's cell as it was.", "In our tests the cohesive energies of 22 transition metals missed by 0.4 eV per atom on average, and a compound carries its elements' errors in proportion.", "A label such as O1 counts that element's sites, in the structure's order.", "r²SCAN puts Eu's filled 4f levels too high, which narrows the gap of a compound of divalent Eu or closes it, and its volume can be 5% too small. It also binds trivalent Eu too weakly, by about 0.6 eV for each Eu atom beyond its usual error, in our test against measurement.", "Its gap is called direct or indirect in the zone of the magnetic cell, which is twice as large as the crystal's primitive cell and folds its bands.", "Beside the open 4f shell of trivalent Ce, Eu or Yb, the gap in r²SCAN usually opens at the 4f levels, and was 4 to 8 times too narrow in our tests on five oxides.", "The calculation leaves out spin–orbit coupling, which is strong on Ru, and can change or remove the moments, and with them the order and any gap.", "r²SCAN can choose the wrong magnetic order, or give one to a crystal that really has none."], "caution": "Some of these results are doubtful; see the notes after them.", "values": {"formation_energy_eV_per_atom": -2.549, "energy_above_hull_meV_per_atom": 0, "cohesive_energy_eV_per_atom": 5.51, "band_gap_eV": 0.3, "gap_is_direct": false, "least_direct_gap_eV": 0.51, "density_g_per_cm3": 6.94, "volume_Å3_per_atom": 14.93, "magnetic_order": "antiferromagnetic", "kind_of_order_is_decided_in_this_method": true, "net_moment_μB_per_formula_unit": 0.0, "dimensions_of_bonding": 3, "is_polar": false, "nearest_neighbours_Å": {"Ru–O": 1.95, "Eu–O": 2.26, "Ba–O": 2.86}, "neighbours": {"Ba": "12 O at 2.86 to 3.10 Å [BaO₁₂ cuboctahedron]", "Eu": "6 O at 2.26 Å [EuO₆ octahedron]", "Ru": "6 O at 1.95 Å [RuO₆ octahedron]", "O1": "1 Ru at 1.95 Å, 1 Eu at 2.26 Å and 4 Ba (1 at 2.86, 2 at 2.99 and 1 at 3.10 Å)", "O2": "1 Ru at 1.95 Å, 1 Eu at 2.26 Å and 4 Ba at 2.91 to 3.06 Å"}, "shortest_distances_of_other_pairs_Å": {"Ba–Ru": 3.64, "Ba–Eu": 3.64}, "lowest_mixture_of_other_formulas": [{"formula": "Ba3EuRu2O9", "space_group": "P6_3/mmc", "share_of_atoms": 0.375, "formation_energy_eV_per_atom": -2.388, "structure_is_from": "the Materials Project"}, {"formula": "Ba5Ru2O9(O2)", "space_group": "C2/c", "share_of_atoms": 0.225, "formation_energy_eV_per_atom": -2.271, "structure_is_from": "the Materials Project"}, {"formula": "Ba5Ru2O10", "space_group": "C222_1", "share_of_atoms": 0.212, "formation_energy_eV_per_atom": -2.357, "structure_is_by_analogy": true}, {"formula": "Eu2O3", "space_group": "Ia-3", "share_of_atoms": 0.188, "formation_energy_eV_per_atom": -3.137}], "energy_above_that_mixture_meV_per_atom": -54}, "structure": {"cell": {"a": 10.295, "b": 5.958, "c": 5.952, "beta": 125.12}, "sites": [["Ba", "4i", 0.25, 0, 0.7492], ["Eu", "2a", 0, 0, 0], ["Ru", "2d", 0, 0.5, 0.5], ["O", "4i", 0.2685, 0, 0.2469], ["O", "8j", 0.0113, 0.2684, 0.2795]], "relaxed_in": "r²SCAN", "before_relaxation": {"source": "a guess, made by putting other elements into another crystal's structure, and relaxing or resizing it with learned potentials", "space_group": "C2/m", "cell": {"a": 10.308, "b": 5.948, "c": 5.981, "beta": 125.29}, "sites": [["Ba", "4i", 0.249, 0, 0.7486], ["Eu", "2a", 0, 0, 0], ["Ru", "2d", 0, 0.5, 0.5], ["O", "4i", 0.2682, 0, 0.2419], ["O", "8j", 0.0132, 0.2677, 0.2822]]}}, "notes_on_the_results": {"notes": ["Through its 12 O, Ba shares faces with 6 Ba, 4 Eu and 4 Ru, and corners with 12 Ba. Through its 6 O, Eu shares faces with 8 Ba, and corners with 6 Ru. Through its 6 O, Ru shares faces with 8 Ba, and corners with 6 Eu.", "The formation energy is relative to bcc Ba, distorted bcc Eu (antiferromagnetic in r²SCAN), hcp Ru and O₂ molecules.", "The Ba₅Ru₂O₁₀ in the mixture lies 10 meV per atom below a measured form, which is in space group P6_3/mmc (COD 4030644).", "Another structure of this formula, one from the Materials Project in space group Fm-3m, is level with the crystal, and has nearly the same volume.", "The relaxed crystal is itself among the listed phases, one built by analogy with a form of Ba₂PrRuO₆.", "Its Eu has a moment of about 6 μB, which marks it as trivalent, or nearly so. The real trivalent ion has no moment in its ground state, since its orbital moment, which is left out here, cancels its spin. r²SCAN also puts its one empty majority-spin 4f level at or just above the Fermi level, which closes any real gap or makes it far too narrow."]}, "run_times": {"relaxation_and_ground_state": ["The learned potential PET-OMat, first guess at the structure, which DFT may not use (10 atoms): 9 s on 4 vCPUs (AMD EPYC).", "r²SCAN single point, 4 runs (10 atoms, spin-polarised): from 21 s (4×4×4 k-mesh) to 26 s (128 k-points, light settings) on 4 vCPUs (Intel Xeon), summing to 92 s.", "r²SCAN single point, 9 runs (spin-polarised): from 8 s (20 atoms, 64 k-points, light settings) to 21 s (10 atoms, 384 k-points) on 16 vCPUs, summing to 2.3 min.", "r²SCAN relaxation, 4 runs (spin-polarised): from 16 s (10 atoms, 5×5×5 k-mesh, 4 steps) to 45 s (20 atoms, 72 k-points, 5 steps) on 16 vCPUs (Intel Xeon), summing to 2.1 min.", "r²SCAN single point with band energies, 3 runs (20 atoms, 140 k-points, spin-polarised): from 40 s (bands at 150 k-points) to 94 s (bands at 10 k-points) on 16 vCPUs, summing to 3.2 min.", "Together these used 2.1 vCPU-hours."]}}